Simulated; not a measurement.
{"formula": "CaCu5Al7", "space_group": "Imm2", "property": "surface energy and work function", "of": {"face": "(0 1 1)", "terminations": ["CaCu2, with Al at 1.26 Å beneath it as cut", "CuAl, with 2 Al at 0.73 Å beneath it as cut"]}, "method": {"name": "r²SCAN on a slab", "program": "dft", "known_error": "In our r²SCAN tests, work functions were 0.2 eV too low on average and up to 0.7 (37 faces of 16 crystals), and five elements' mean surface energies within 21% of measurement; compounds' are untested."}, "notes": ["The surface stress is rough: in our test on one face of a metal, it went from 0.8 to 1.9 N/m with the mesh and the thickness.", "The cut breaks 22.4 Cu–Al (2.56 to 2.66 Å), 12.8 Ca–Al (2.98 to 3.14 Å), 12.8 Ca–Cu (3.21 to 3.33 Å), 6.4 Cu–Cu (2.55 Å) and 3.2 Al–Al (2.75 Å) bonds per nm², for the two new faces together.", "The slab's two sides differ, so its energy and stress are their means, and any pair of numbers is in the order of the terminations.", "The slab is bare and stoichiometric. A learned potential (PET-OMat) chose its cut and starting positions, from which r²SCAN relaxed it, with its middle held. A reconstruction may have been missed, and no other thickness was tried."], "values": {"mean_surface_energy_J_per_m2": 1.39, "work_function_eV": [3.08, 4.29], "mean_tensile_surface_stress_averaged_over_directions_N_per_m": 1.3, "outer_atoms_move_out_from_slab_middle_A": [{"Ca": 0.15, "Cu": -0.18}, {"Cu": -0.23, "Al": -0.04}]}, "structure": {"cell": {"a": 5.082, "b": 8.704, "c": 8.655}, "sites": [["Ca", "2a", 0, 0, 0], ["Cu", "2b", 0, 0.5, 0.274], ["Cu", "8e", 0.2486, 0.2523, 0.7499], ["Al", "2a", 0, 0, 0.3517], ["Al", "2a", 0, 0, 0.6561], ["Al", "2b", 0, 0.5, 0.7303], ["Al", "4d", 0, 0.2882, 0.4946], ["Al", "4d", 0, 0.3484, 0.0099]], "relaxed_in": "r²SCAN", "starting_structure": "a calculated one from the Alexandria database", "slab": {"atoms": 26, "thickness_A": 12.3, "surface_cell": {"a": 5.08, "b": 6.64, "gamma": 67.5}}}, "ground_state": {"method": "r²SCAN", "program": "dft", "energy_above_hull_meV_per_atom": 0, "magnetic_order": "none"}, "notes_on_the_results": {"notes": ["Another cut of this face gives 1.46 J/m², as the mean of its two sides."]}, "run_times": {"this_property": ["The learned potential PET-OMat, first guess at the structure, which DFT may not use (13 atoms): 11 s on 4 vCPUs (AMD EPYC).", "The learned potential PET-OMat, screening and relaxations of candidate slabs, 4 runs (at most 112 atoms): from 47 s (1 face) to 3.7 min (12 faces) on 16 vCPUs, summing to 6.7 min.", "r²SCAN relaxation in a fixed cell, 6 runs (cell with vacuum): from 47 s (39 atoms, 36 k-points, 4 steps) to 7.6 min (78 atoms, 20 k-points, 6 steps) on 16 vCPUs, summing to 15 min.", "r²SCAN single point, 11 runs: from 20 s (13 atoms, 11×11×11 k-mesh) to 6.9 min (78 atoms, 45 k-points, cell with vacuum) on 16 vCPUs, summing to 20 min.", "Together these used 11 vCPU-hours.", "These runs were for 6 cuts of its faces together."]}}